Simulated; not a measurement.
{"formula": "Pr2Fe17", "space_group": "R-3m", "property": "Bader charges", "method": {"name": "r²SCAN, with Bader's analysis of the density", "program": "our DFT code", "known_error": "In our tests on ten compounds of lanthanides with 4f in the core, our DFT code's charge on the lanthanide was 0.03 to 0.08 e higher than VASP's, and no other element's differed by more."}, "notes": ["Sites are numbered by element in the order of the structure's list, and are given only where an element's atoms differ by 0.05 e or more.", "A Bader charge is not an oxidation state: in a salt it's usually smaller, and in an alloy it also counts how the atoms share the space.", "Our own script averages the atoms' charges, and gives any maximum of the density on a bond between two like atoms of a non-metal or metalloid to those atoms.", "Electrons between the atoms, as in an electride, count as an atom's unless the density has a maximum there.", "The remaining notes are on the crystal's structure and ground state.", "Pr is calculated as trivalent, with its 4f electrons held in the core, so their moment and levels are left out. Its PAW file is pslibrary's, regenerated with an added f projector that was set by agreement with VASP.", "r²SCAN puts the magnetic metals Cr, Fe and Co too low in energy beside many of their compounds, so one that has been made can seem unstable, most of all where that element is among its competing phases.", "r²SCAN can give a metal moments that are too large, or that the real one lacks, and can choose the wrong order."], "structure": {"cell": {"a": 8.63, "c": 12.61}, "sites": [["Pr", "6c", 0, 0, 0.3394], ["Fe", "6c", 0, 0, 0.0952], ["Fe", "9d", 0.5, 0, 0.5], ["Fe", "18f", 0.2867, 0, 0], ["Fe", "18h", 0.1647, 0.8353, 0.1758]], "relaxed_in": "r²SCAN", "starting_structure": "a measured one from the Crystallography Open Database"}, "values": {"mean_charges_e": {"Pr": 1.41, "Fe": -0.17}, "charges_of_unlike_sites_e": {"Fe1": 0.1, "Fe2": -0.25, "Fe3": -0.14, "Fe4": -0.24}, "mean_basin_volumes_Å3": {"Pr": 19.2, "Fe": 13.7}}, "ground_state": {"method": "r²SCAN", "program": "our DFT code", "energy_above_hull_meV_per_atom": 69, "magnetic_order_without_4f_moments": "ferromagnetic"}, "run_times": {"this_property": ["Our DFT code, r²SCAN single point with Bader charges (19 atoms, 400 k-points, spin-polarised): 65 s on 16 vCPUs (AMD EPYC)."]}}